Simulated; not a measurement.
{"formula": "Rb2BiPaO6", "space_group": "Fm-3m", "property": "refractive index and optical absorption", "method": {"name": "r²SCAN by independent particles, moved to HSE06's gap, without excitons, local fields, phonons or spin–orbit coupling", "program": "dft", "known_error": "In our tests on 54 crystals with direct gaps over 1.2 eV, it missed the refractive index measured below the gap by 3% on average, while Abbe numbers were about a quarter too high, and absorption near the edge was often only half the measured."}, "notes": ["If p, d or f levels of Bi and Pa form a band edge, spin–orbit coupling mixes them, which can brighten a weak or forbidden transition, though not one that parity forbids. r²SCAN misplaces the f levels of Pa, so the transitions from or to them are unreliable.", "The onsets share the error of HSE06's gap. In our three tests on gaps that end in an empty f level, HSE06 without spin–orbit coupling lay 0 to 1.1 eV above the measured optical gap.", "The remaining notes are on the crystal's structure and ground state.", "Few compounds of Pa have been made, so a missing competing phase is likelier than usual.", "Where empty 5f levels set the gap, that in r²SCAN can be far narrower than a hybrid functional's, and we haven't tested it against measurement.", "With spin–orbit coupling a gap in r²SCAN is usually too narrow, so it needn't be nearer the real one than the gap without."], "caution": "Some of these results are doubtful; see the notes after them.", "values": {"refractive_index_at_long_wavelengths": 2.12, "electronic_permittivity": 4.52, "refractive_index_at_589_nm": 2.23, "abbe_number": 12, "onset_of_direct_absorption_at_1_per_μm_eV": 3.21, "onset_above_band_gap_eV": 0.37, "onset_of_direct_absorption_at_10_per_μm_eV": 3.45, "direct_absorption_at_589_nm_per_μm": 0, "efficiency_of_an_ideal_solar_cell_0.5_μm_thick_by_direct_absorption_percent": 2.8}, "structure": {"cell": {"a": 8.588}, "sites": [["Rb", "8c", 0.25, 0.25, 0.25], ["Bi", "4a", 0, 0, 0], ["Pa", "4b", 0.5, 0.5, 0.5], ["O", "24e", 0.2477, 0, 0]], "relaxed_in": "r²SCAN", "starting_structure": "a calculated one from the Alexandria database"}, "ground_state": {"method": "r²SCAN", "program": "dft", "energy_above_hull_meV_per_atom": 0, "magnetic_order": "none"}, "notes_on_the_results": {"notes": ["Every transition is moved up by 0.99 eV, which makes the least direct gap 2.94 eV, as in HSE06. The band gap in HSE06 is 2.84 eV, and without phonons nothing is absorbed between the two.", "The transition across r²SCAN's least direct gap, at X, is forbidden or nearly so: its Kane energy 2|p|²/m is under 0.01 eV. The first transition at that point whose mean Kane energy is 1 eV or more lies 0.59 eV higher.", "Up to 10 eV, the mean ε₂, smoothed by 0.1 eV, has peaks of 5.7 at 3.6 eV, 4.2 at 5.4 eV and 5.6 at 7.4 eV.", "Sunlight (AM1.5G) offers 2.8 mA/cm² above the band gap of 2.84 eV, of which a film 500 nm thick on a mirror, with no reflection at its front, absorbs 1.2 by direct transitions. With only the radiative loss of a perfect absorber with that gap, a film's efficiency would be 2.8%.", "Spin–orbit coupling, which is left out, widens the least direct gap by 0.05 eV, and may move the onsets by as much."]}, "run_times": {"this_property": ["HSE06 single point with band energies (10 atoms, 4×4×4 k-mesh, bands at 1 k-point): 20 s on 16 vCPUs (AMD EPYC).", "r²SCAN single point with independent-particle optics (10 atoms, 5×5×5 k-mesh, 87 bands, k·p interpolation between the k-points): 25 s on 4 vCPUs (Intel Xeon).", "r²SCAN single point with independent-particle optics (10 atoms, 5×5×5 k-mesh, 1 k-point for the optics, 28 empty bands): 7 s on 4 vCPUs (AMD EPYC).", "Together these used 7.5 vCPU-minutes."]}}